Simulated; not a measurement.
{"formula": "Zn13Al3", "space_group": "Amm2", "property": "electric field gradients and quadrupole couplings", "method": {"name": "r²SCAN", "program": "dft", "known_error": "In our tests on 74 crystals, 83 quadrupole couplings of various elements lay typically 10% from the measured ones, and within 25% four times in five, though small ones can be far off."}, "notes": ["The gradients are for atoms at rest. Vzz is the tensor's principal value of largest size. A coupling is the size of eQVzz/h, for the isotope's tabulated quadrupole moment Q (Stone, IAEA, INDC(NDS)-0833, 2021). A site's number counts its element's sites in the structure's order."], "caution": "Some of these results are doubtful; see the notes after them.", "structure": {"cell": {"a": 5.438, "b": 9.583, "c": 9.088}, "sites": [["Zn", "2a", 0, 0, 0.0072], ["Zn", "2a", 0, 0, 0.5004], ["Zn", "2b", 0.5, 0, 0.5], ["Zn", "4c", 0.2484, 0, 0.2558], ["Zn", "4d", 0, 0.2492, 0.1651], ["Zn", "4e", 0.5, 0.2503, 0.1658], ["Zn", "8f", 0.2491, 0.2495, 0.4156], ["Al", "2b", 0.5, 0, 0.0082], ["Al", "4c", 0.2494, 0, 0.7518]], "relaxed_in": "r²SCAN", "starting_structure": "a calculated one from the Alexandria database"}, "values": {"sites": {"Zn1": {"Vzz_1e21_V_per_m2": 3.06, "asymmetry": 0.79, "isotope": "67Zn", "quadrupole_coupling_size_MHz": 9.03, "highest_NQR_line_MHz": 2.47}, "Zn2": {"Vzz_1e21_V_per_m2": 3.05, "asymmetry": 0.32, "isotope": "67Zn", "quadrupole_coupling_size_MHz": 8.99, "highest_NQR_line_MHz": 2.65}, "Zn3": {"Vzz_1e21_V_per_m2": 3.15, "asymmetry": 0.22, "isotope": "67Zn", "quadrupole_coupling_size_MHz": 9.31, "highest_NQR_line_MHz": 2.77}, "Zn4": {"Vzz_1e21_V_per_m2": 3.28, "asymmetry": 0.79, "isotope": "67Zn", "quadrupole_coupling_size_MHz": 9.68, "highest_NQR_line_MHz": 2.65}, "Zn5": {"Vzz_1e21_V_per_m2": 2.73, "asymmetry": 0.67, "isotope": "67Zn", "quadrupole_coupling_size_MHz": 8.06, "highest_NQR_line_MHz": 2.25}, "Zn6": {"Vzz_1e21_V_per_m2": 2.42, "asymmetry": 0.6, "isotope": "67Zn", "quadrupole_coupling_size_MHz": 7.14, "highest_NQR_line_MHz": 2.02}, "Zn7": {"Vzz_1e21_V_per_m2": 2.7, "asymmetry": 0.6, "isotope": "67Zn", "quadrupole_coupling_size_MHz": 7.95, "highest_NQR_line_MHz": 2.25}, "Al1": {"Vzz_1e21_V_per_m2": -1.87, "asymmetry": 0.95, "Vzz_axis": "along c", "isotope": "27Al", "quadrupole_coupling_size_MHz": 6.63, "highest_NQR_line_MHz": 1.77}, "Al2": {"Vzz_1e21_V_per_m2": 1.72, "asymmetry": 0.25, "Vzz_axis": "along b", "isotope": "27Al", "quadrupole_coupling_size_MHz": 6.11, "highest_NQR_line_MHz": 1.81}}}, "ground_state": {"method": "r²SCAN", "program": "dft", "energy_above_hull_meV_per_atom": 49, "magnetic_order": "none"}, "notes_on_the_results": {"notes": ["By Löwdin's projections, Al1's p orbital along the axis of Vzz holds 1.03 electrons, and the two across it 1.06 each on average; Al2's p orbital along the axis of Vzz holds 1.07 electrons, and the two across it 0.96 each on average. These counts move charge from anions to cations, so they compare only between sites with like neighbours, and to about 0.03 electron. In our tests an imbalance of under 0.2 electron followed the gradient poorly.", "At Zn1, Zn2, Zn3, Zn4, Zn5, Zn6 and Zn7, a coarser mesh of k-points may change the gradient by up to a quarter, or by 0.04 × 10²¹ V/m² where it is small.", "Where the asymmetry is near 1, Vzz's sign and axis say little.", "The remaining notes are on the crystal's structure and ground state.", "The crystal's relaxation moved far from the starting structure."]}, "run_times": {"this_property": ["r²SCAN single point with electric field gradients, 2 runs (16 atoms): 22 s (360 k-points) and 39 s (800 k-points) on 16 vCPUs (AMD EPYC).", "r²SCAN single point (16 atoms, 360 k-points): 25 s on 16 vCPUs (AMD EPYC).", "Together these used 23 vCPU-minutes."]}}